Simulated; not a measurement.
{"formula": "Sr2ZnMoN4", "space_group": "Pmmn", "property": "Bader charges", "method": {"name": "r²SCAN, with Bader's analysis of the density", "program": "our DFT code", "known_error": "In our tests on over 100 crystals, our DFT code's and VASP's mean charges of an element differed by 0.01 e in the median, and by about 0.3 e at most, in perchlorates, where our DFT code's match a calculation with all the electrons."}, "notes": ["A Bader charge is not an oxidation state: in a salt it's usually smaller, and in an alloy it also counts how the atoms share the space.", "Our own script averages the atoms' charges, and gives any maximum of the density on a bond between two like atoms of a non-metal or metalloid to those atoms.", "The remaining notes are on the crystal's structure and ground state.", "The gap in r²SCAN is typically 20 to 30% too narrow, by our tests."], "values": {"mean_charges_e": {"Sr": 1.51, "Zn": 1.07, "Mo": 2.11, "N": -1.55}, "mean_basin_volumes_Å3": {"Sr": 17.7, "Zn": 12.5, "Mo": 12.0, "N": 16.5}}, "structure": {"origin_choice": 2, "cell": {"a": 5.843, "b": 6.991, "c": 6.164}, "sites": [["Sr", "4e", 0.25, 0.0002, 0.2409], ["Zn", "2a", 0.25, 0.25, 0.7851], ["Mo", "2b", 0.25, 0.75, 0.8017], ["N", "4e", 0.25, 0.5183, 0.6475], ["N", "4f", 0.5026, 0.25, 0.0133]], "relaxed_in": "r²SCAN", "starting_structure": "a calculated one from the Alexandria database"}, "ground_state": {"method": "r²SCAN", "program": "our DFT code", "energy_above_hull_meV_per_atom": 21, "magnetic_order": "none"}, "run_times": {"this_property": ["Our DFT code, r²SCAN single point with Bader charges (16 atoms, 160 k-points): 29 s on 4 vCPUs (AMD EPYC)."]}}